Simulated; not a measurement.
{"formula": "CoGa2O4", "space_group": "Imma", "property": "altermagnetism and spin splitting", "method": {"name": "r²SCAN+U (U = 2.3 eV on Co)", "program": "dft", "known_error": "Its classing of a given order agreed with a second analysis for all 137 antiferromagnets in our tests, so it is as sure as the calculated order and structure."}, "notes": ["These values belong to the calculated collinear order, which may well not be the real one, and another order would have others.", "The remaining notes are on the crystal's structure and ground state.", "In our tests on oxides, the gap in r²SCAN with a U missed measured ones by 0.5 eV on average, and was about as often too wide as too narrow.", "r²SCAN+U can choose the wrong magnetic order, or give one to a crystal that really has none."], "values": {"is_altermagnet": false, "largest_spin_moment_within_a_sphere_μB": 2.59, "best_other_order_less_best_altermagnet_meV_per_magnetic_atom": -5.4}, "structure": {"cell": {"a": 5.794, "b": 5.936, "c": 8.355}, "sites": [["Co", "4c", 0.25, 0.25, 0.25], ["Ga", "4a", 0, 0, 0], ["Ga", "4e", 0, 0.25, 0.6345], ["O", "8h", 0, 0.0043, 0.235], ["O", "8i", 0.2349, 0.25, 0.9978]], "relaxed_in": "r²SCAN+U (U = 2.3 eV on Co)", "starting_structure": "a calculated one from the Alexandria database"}, "ground_state": {"method": "r²SCAN+U", "program": "dft", "energy_above_hull_meV_per_atom": 22, "magnetic_order": "antiferromagnetic"}, "notes_on_the_results": {"notes": ["In the calculated order, spins are opposed in all of the Co–Co pairs at 2.90 Å. The real crystal's pattern can be another.", "It isn't an altermagnet, since a translation takes one spin's atoms to the other's, which makes the two spins' bands the same at every k-point. Of the orders that were searched, the best altermagnet lies 5.4 meV per Co higher. That compares the best order of each sort on the structure and k-points of the search's rougher runs, and so leaves out what each gains by relaxing.", "The remaining notes are on the crystal's structure and ground state.", "The crystal lies 22 meV per atom above another structure of this formula, one from the Materials Project in space group Fd-3m."]}}